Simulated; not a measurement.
{"step": "SiCl3N(CH3)2* → SiCl2N(CH3)2* + Cl*", "face": "δ-Ni₂Si(100)", "about": "Part of a network of reactions for the thermal atomic layer deposition of Ni2Si on itself. The slab was cut from the crystal at rev-vdW-DF2's lattice (a = 5.016, b = 3.715, c = 7.040 Å), and is 6.9 Å thick, with its lowest 44% of atoms held and Ni outermost. In rev-vdW-DF2 it had the lowest surface energy, by only 1 to 3%, of 57 endings of 9 low-index faces that aren't polar, each in its smallest cell, at chemical potentials midway between those of the film's equilibria with its two neighbouring solids. In rev-vdW-DF2's tests of this slab with Cl, CO and an adatom, a finer k-mesh than the energies' moved an energy of adsorption by up to 0.007 eV (0.5%), a wider cell (where the site was the same) by 0.009 eV (0.7%), and more held layers by 0.07 eV (5.0%), where the percentages are of those energies' mean size. The film is taken to be this form of the crystal, though it may grow in another, or be amorphous.", "method": "Plane-wave PAW DFT in our DFT code. rev-vdW-DF2 made the structures and vibrations, from starts that learned potentials proposed, and r²SCAN+rVV10, optB88-vdW and RPBE are single points on those structures. optB88-vdW is close kin to rev-vdW-DF2, so their agreement shows little, and RPBE has no dispersion, so it binds large fragments too weakly. A star marks what is adsorbed. Each fragment is alone in its cell on a clean face, where a film that grows is crowded and rough. Energies are electronic, with no zero-point energy unless they say so. The slab is Ni48Si24, with its lowest 32 atoms held, in a cell of 1.05 nm² by 25 Å, with a dipole correction. Its k-mesh is 2×2 shifted for structures and 3×3 for energies, which are extrapolated from a Gaussian smearing of 0.2 eV. Each energy had a search for lower electronic states. rev-vdW-DF2's also tested for a magnet, and the other methods have spin only where it found one. Wavenumbers are with the slab held still, so by the reduced mass the stretch of a bond to one of its atoms is too low, by up to about half where that atom is much the lighter. Reactants and products are each at their lowest found, and apart, from runs that aren't among those timed here. For a metal complex that any cycle doses, a whole silane, H2, O2, O3 and N2O, that is only among the forms in which it lands from the gas. Free molecules and solids were relaxed in rev-vdW-DF2 too, in cells and meshes of their own, and each method has one cutoff for them and the slab. Atoms count as bonded within 1.22 times the sum of their covalent radii plus 0.1 Å, and hollows of different stacking aren't told apart.", "search": "The learned potential PET-MAD began 18 scans and 40 guesses with the bonds half made, and refined the lowest, which it also tried at 24 other places. Another learned potential climbed from 32 copies of the lowest tops. DFT tried 3 of the lowest paths, and a lower one may exist. Moves between sites and conformers are taken to be faster than the step. One calculator jumped between all these structures, which is the likely cause of any warning on its trajectory's energy.", "known_errors": ["Against 15 barriers of small molecules on Ru, Rh, Ir and NiAl, derived from measurements (three are those of functionals that match molecular beams, one of them RPBE), the mean absolute error was 0.41 eV (46% of the mean size) in rev-vdW-DF2, 0.50 (55%) in r²SCAN+rVV10, 0.35 (39%) in optB88-vdW and 0.16 (18%) in RPBE. On average rev-vdW-DF2 put the 7 from the gas 0.56 eV (77%) too low, the 5 splittings on the surface 0.29 eV (31%) too low and the 3 recombinations 0.28 eV (22%) too high. In rev-vdW-DF2, 29 differences between them of over 0.2 eV (0.87 on average) were 58% off, and 86% had the right sign. So rev-vdW-DF2 missed our pass mark (0.2 eV and 25%, with differences under 50% off and 85% right in sign). RPBE met it. Trends between faces are barely tested. No measured case had a halogen, a precursor or a large ligand, or was on Mo or a silicide.", "A random 162 steps were searched again on PET-MAD alone, about three times as hard and from another seed. In rev-vdW-DF2 its top was over 0.1 eV lower (about 14% of a typical barrier) in 24, and that much higher in 11. Only 10 of the lower ones were converged saddles that lead to the products, and those were at most 0.5 eV lower.", "As a test of the program alone, VASP made r²SCAN+rVV10 single points on the same structures for 1099 steps of smaller fragments without spin. Its barriers differed from our DFT code's by a mean 0.004 eV (0.6% of their mean size), and by at most 0.03."], "outcome": "The top is a saddle that was converged on DFT's forces, with a negative curvature along its mode. DFT relaxations from its two sides gave the structures before and after it. Those could stop at 0.05 eV/Å, so either may be a shelf and no true minimum.", "top_above_the_reactants_eV": {"rev-vdW-DF2": 0.33, "r²SCAN+rVV10": 0.45, "optB88-vdW": 0.37, "RPBE": 0.42, "range": "0.12 eV, 31% of their mean size (0.12 eV without RPBE)"}, "top_above_the_free_molecule_eV": {"rev-vdW-DF2": -1.11, "r²SCAN+rVV10": -1.26, "optB88-vdW": -1.14, "RPBE": 0.46, "range": "1.72 eV, 173% of their mean size (0.15 eV without RPBE)", "signs": "differ, but only by RPBE's"}, "reaction_energy_eV": {"rev-vdW-DF2": -1.01, "r²SCAN+rVV10": -1.03, "optB88-vdW": -0.94, "RPBE": -0.98, "range": "0.09 eV, 9% of their mean size (0.09 eV without RPBE)", "signs": "agree"}, "rates": {"about": "By transition-state theory, at kT/h over the highest in free energy of the top and the two sides, with no tunnelling, diffusion or count of equivalent paths. Where two fragments meet, a constant is per site, and is to be multiplied by both coverages. The adsorbate's atoms vibrate harmonically on a rigid slab, with imaginary modes and those under 50 cm⁻¹ raised to that, which understates the entropy of what is loosely bound.", "°C": [200, 300, 400], "forward": {"rev-vdW-DF2_zero_point_change_to_the_top_eV": -0.02, "rev-vdW-DF2_prefactor_over_the_top_at_300_°C_per_s": "1.3e+12", "log10_rate_constant_per_s": {"rev-vdW-DF2": [8.9, 9.5, 9.9], "r²SCAN+rVV10": [7.6, 8.4, 9.0], "optB88-vdW": [8.4, 9.1, 9.6], "RPBE": [7.9, 8.6, 9.2], "range": [1.3, 1.1, 0.9], "range_without_RPBE": [1.3, 1.1, 0.9]}}, "backward": {"rev-vdW-DF2_zero_point_change_to_the_top_eV": 0.0, "rev-vdW-DF2_prefactor_over_the_top_at_300_°C_per_s": "8.7e+11", "log10_rate_constant_per_s": {"rev-vdW-DF2": [-2.3, 0.2, 1.9], "r²SCAN+rVV10": [-3.7, -1.0, 0.9], "optB88-vdW": [-2.0, 0.4, 2.1], "RPBE": [-2.9, -0.3, 1.5], "range": [1.7, 1.4, 1.2], "range_without_RPBE": [1.7, 1.4, 1.2]}}, "from_the_gas": {"about": "Of an ideal gas that is trapped at every collision, and then either leaves or takes this step, on 15 sites a nm².", "collisions_per_site_and_s_at_10_Pa": [6000.0, 5500.0, 5100.0], "log10_chance_per_collision": {"rev-vdW-DF2": [0.0, 0.0, 0.0], "r²SCAN+rVV10": [0.0, 0.0, 0.0], "optB88-vdW": [0.0, 0.0, 0.0], "RPBE": [-12.1, -11.1, -10.4], "range": [12.1, 11.1, 10.4], "range_without_RPBE": [0.0, 0.0, 0.0]}}}, "in_rev-vdW-DF2": {"apart": {"SiCl3N(CH3)2*": "N to 1 Ni; Cl to 1 Ni", "SiCl2N(CH3)2*": "N to 1 Ni; Si to 2 Ni", "Cl*": "Cl to 2 Ni"}, "along_the_path": {"before": {"eV_against_the_top_on_the_structures_mesh": -0.26, "parting_Si10–Cl12_Å": 2.03, "bonded": "N to 1 Ni; Cl to 1 Ni"}, "top": {"eV_against_the_top_on_the_structures_mesh": 0.0, "parting_Si10–Cl12_Å": 2.23, "bonded": "N to 1 Ni; Si to 1 Ni; Cl to 1 Ni (×2)"}, "after": {"eV_against_the_top_on_the_structures_mesh": -0.73, "parting_Si10–Cl12_Å": 3.36, "bonded": "N to 1 Ni; Si to 2 Ni; Cl to 1 Ni; Cl to 1 Ni and 1 Si"}}, "at_the_top": {"bonds_to_the_slab_Å": {"N5–Ni(s)": [2.01], "Si10–Ni(s)": [2.32], "Cl11–Ni(s)": [2.34], "Cl12–Ni(s)": [2.34]}, "own_bonds_Å": {"C1–N5": 1.48, "N5–C6": 1.48, "N5–Si10": 1.82, "Si10–Cl11": 2.16, "Si10–Cl12": 2.23, "Si10–Cl13": 2.11}, "bader_charge_e": -0.2, "bader_charges_e": {"C1": 0.3, "N5": -1.33, "C6": 0.3, "Si10": 2.42, "Cl11": -0.67, "Cl12": -0.63, "Cl13": -0.72}, "work_function_eV": {"clean": 4.95, "with_it": 4.76}, "d_band_centre_of_the_bonded_atoms_when_clean_eV": -1.43, "largest_move_of_a_slab_atom_Å": 0.45, "wavenumbers_cm-1": "27i 46 55 63 125 132 160 176 197 206 216 227 252 268 280 299 392 415 458 482 589 896 1011 1074 1108 1128 1213 1386 1410 1418 1424 1437 1442 2896 2918 2958 2986 3011 3040", "structure_Å": "C1 0.00 0.00 2.34; H2 -1.01 -0.25 1.97; H3 0.03 -0.16 3.43; H4 0.73 -0.66 1.85; N5 0.29 1.42 2.05; C6 -0.79 2.27 2.59; H7 -0.93 2.06 3.67; H8 -1.72 2.08 2.04; H9 -0.54 3.34 2.48; Si10 1.98 2.04 2.23; Cl11 3.25 0.30 2.27; Cl12 3.39 3.75 1.95; Cl13 1.88 2.44 4.30; Ni(s) 0.84 1.99 0.21; Ni(s) 3.47 -0.43 0.06; Ni(s) 2.59 3.87 -0.25"}}, "notes": ["SiCl3N(CH3)2* is taken as it lands from the gas, with no full bond from its Si to the slab. A form with one may be much lower, and may be the one in which it lands on another face."], "run_times": ["a search for a fragment's poses with the learned potential PET-MAD (85 atoms): 1,113 s on 16 vCPUs (Intel Xeon).", "a search for a step's saddles with the learned potential PET-MAD (85 atoms): 2,041 s on 16 vCPUs (AMD EPYC).", "rev-vdW-DF2 search for a saddle and its ends in our DFT code, with the learned potential PET-MAD choosing the steps, 2 runs (85 atoms): 410 to 780 s each on 16 vCPUs (AMD EPYC).", "rev-vdW-DF2 relaxation of a slab in our DFT code (72 atoms): 23 s on 16 vCPUs (AMD EPYC).", "rev-vdW-DF2 single point on a slab in our DFT code, with a search for lower electronic states, 3 runs (72 to 85 atoms): 17 to 874 s each on 16 vCPUs (AMD EPYC, Intel Xeon).", "r²SCAN+rVV10 single point on a slab in our DFT code, with a search for lower electronic states, 2 runs (72 to 85 atoms): 100 to 156 s each on 16 vCPUs (AMD EPYC).", "optB88-vdW single point on a slab in our DFT code, with a search for lower electronic states, 2 runs (72 to 85 atoms): 37 to 50 s each on 16 vCPUs (AMD EPYC).", "RPBE single point on a slab in our DFT code, with a search for lower electronic states, 2 runs (72 to 85 atoms): 30 to 60 s each on 16 vCPUs (AMD EPYC, Intel Xeon).", "searches for saddles and their ends with a learned potential, and not DFT (85 atoms): 25 s on one shared H100.", "rev-vdW-DF2 force constants of an adsorbate by finite differences in our DFT code, 3 runs (85 atoms): 658 to 1,002 s each on 16 vCPUs (AMD EPYC, Intel Xeon)."]}